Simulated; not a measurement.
{"formula": "CuInTiS4", "space_group": "Imma", "property": "dielectric response", "method": {"name": "r²SCAN perturbation theory, at 0 K", "program": "dft", "known_error": "In our tests against measurements, in r²SCAN, electronic permittivities were typically 5% off (81 crystals)."}, "notes": ["HSE06, or a U, can also open a gap in a crystal that is really a metal, and an insulator's response then doesn't apply to it.", "The remaining notes are on the crystal's structure and ground state.", "r²SCAN puts Cu's and Ag's filled d levels too high, so such a compound's gap is typically 0.6 to 1.1 eV too narrow, and can close."], "caution": "Some of these results are doubtful; see the notes after them.", "values": {"static_permittivity": null, "electronic_permittivity": null, "ionic_permittivity": null, "refractive_index": null, "principal_refractive_indices": null, "birefringence": null, "reflectance_below_the_gap": null, "electronic_polarisability_Å3_per_formula_unit": null, "static_permittivity_tensor": null, "electronic_permittivity_tensor": null, "born_charges_e": null, "infrared_active_frequencies_cm-1": null, "permittivity_that_each_adds": null, "other_optical_frequencies_cm-1": null, "highest_polar_longitudinal_frequency_cm-1": null}, "structure": {"cell": {"a": 7.103, "b": 7.314, "c": 10.467}, "sites": [["Cu", "4e", 0, 0.25, 0.6247], ["In", "4a", 0, 0, 0], ["Ti", "4c", 0.25, 0.25, 0.25], ["S", "8h", 0, 0.0166, 0.2562], ["S", "8i", 0.2483, 0.25, 0.4859]], "relaxed_in": "r²SCAN", "starting_structure": "a calculated one from the Alexandria database"}, "ground_state": {"method": "r²SCAN", "program": "dft", "energy_above_hull_meV_per_atom": 25, "magnetic_order": "none"}, "notes_on_the_results": {"notes": ["No permittivity is given. In r²SCAN the crystal has no gap, so it screens a steady field completely.", "The crystal has no gap in r²SCAN, and a separate run found one of 0.58 eV in HSE06."]}}